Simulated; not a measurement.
{"formula": "GdCd4O(BO3)3", "space_group": "Cm", "property": "relaxed structure and ground state", "method": {"name": "r²SCAN+D3", "program": "dft", "in_general": "The crystal is relaxed with density functional theory in a plane-wave PAW code, using r²SCAN+D3, with spin. That is r²SCAN, a meta-GGA functional, with the D3(BJ) correction for dispersion forces. DFT starts from a learned potential's guess (PET-MAD or PET-OMat) where that lies near the starting structure, and from the starting structure too where the guess goes far. A few collinear magnetic orders are tried wherever a moment survives, and the relaxation keeps the starting symmetry unless such an order lowers it. All this is at 0 K, for perfectly ordered crystals, without zero-point energy, spin–orbit coupling or a Hubbard U. D3 adds an attraction between pairs of atoms, whose strength goes by their elements and their numbers of neighbours. It is used with Becke–Johnson damping and without its three-body term. D4 has one, but its pair terms differ too, since they depend on charges and have other fitted numbers. In the binding between layers, chains or molecules, that difference outweighed the triples in about half of 38 crystals that we compared. For some elements the pairs' strength can change abruptly with the number of neighbours, which put steps of up to 75 meV per atom in the energies of their measured crystals as we scaled the cells. Such steps turned up with Cr, Mn, Fe, Co, Ni, Ge, Mo, Tc, Ru, Pd, In, Sn, W, Re, Tl and Pb, though seldom with some of them."}, "values": {"volume_Å3_per_atom": 11.91, "density_g_per_cm3": 6.19, "formation_energy_eV_per_atom": -2.248, "band_gap_eV": 2.66, "least_direct_gap_eV": 2.77, "magnetic_order": "antiferromagnetic", "net_spin_moment_μB_per_formula_unit": 0.0, "largest_atomic_spin_moment_μB": 6.84}, "structure": {"cell": {"a": 7.912, "b": 15.654, "c": 3.515, "beta": 100.04}, "sites": [["Gd", "2a", 0.0014, 0, -0.0078], ["Cd", "4b", 0.1433, 0.3875, 0.3365], ["Cd", "4b", 0.2676, 0.1846, 0.6375], ["B", "2a", 0.3751, 0, 0.7082], ["B", "4b", 0.4585, 0.3039, 0.091], ["O", "2a", 0.2011, 0, 0.5816], ["O", "2a", 0.8218, 0, 0.4197], ["O", "4b", 0.0977, 0.1433, 0.0709], ["O", "4b", 0.2982, 0.3257, 0.8971], ["O", "4b", 0.4614, 0.0766, 0.7707], ["O", "4b", 0.4809, 0.2326, 0.3192]], "relaxed_in": "r²SCAN+D3", "starting_structure": "a measured one from the Crystallography Open Database", "before_relaxation": {"space_group": "Cm", "cell": {"a": 7.992, "b": 15.777, "c": 3.494, "beta": 100.22}, "sites": [["Gd", "2a", 0, 0, 0], ["Cd", "4b", 0.1487, 0.3878, 0.3389], ["Cd", "4b", 0.2664, 0.1782, 0.6449], ["B", "2a", 0.3818, 0, 0.7086], ["B", "4b", 0.4558, 0.3014, 0.0906], ["O", "2a", 0.2108, 0, 0.5966], ["O", "2a", 0.8248, 0, 0.4146], ["O", "4b", 0.094, 0.1472, 0.0786], ["O", "4b", 0.2939, 0.3209, 0.8846], ["O", "4b", 0.4627, 0.0771, 0.7616], ["O", "4b", 0.4752, 0.2303, 0.2996]]}}, "measured": ["Measured at an unlisted temperature: a = 7.992 Å, b = 15.777 Å, c = 3.494 Å and β = 100.22° (Zou et al., Journal of Materials Chemistry, 2012; COD 7208618). The relaxed volume is 1.1% smaller. In the measured cell, the relaxed fractional coordinates put every atom within 0.11 Å of its measured place."], "notes_on_the_results": {"notes": ["Relaxed GdCd₄O(BO₃)₃: space group Cm, 18 atoms in the primitive cell, 11.91 Å³ per atom, 6.19 g/cm³", "Neighbours: Gd has 6 O at 2.24 to 2.38 Å [GdO₆ octahedron, angles 75 to 104°; 2 more O at 3.15 Å]. Cd1 has 6 O at 2.24 to 2.34 Å [CdO₆ octahedron, angles 79 to 102°]. Cd2 has 7 O (5 at 2.27 to 2.39 and 2 at 2.68 to 2.78 Å) [1 more O at 2.94 Å]. B1 and B2 have 3 O at 1.37 to 1.39 Å. O1 has 1 B at 1.37 Å and 2 Gd at 2.32 and 2.38 Å. O2 has 2 Gd at 2.24 and 2.25 Å and 2 Cd at 2.24 Å. O3 has 1 B at 1.39 Å, 2 Cd at 2.29 Å and 1 Gd at 2.37 Å. O4 and O5 have 1 B at 1.37 to 1.38 Å and 3 Cd at 2.27 to 2.39 Å. O6 has 1 B at 1.37 Å and 4 Cd (2 at 2.27 to 2.31 and 2 at 2.68 to 2.78 Å). The shortest Cd–B distance is 2.73 Å, Cd–Cd 3.44 Å, Gd–Gd 3.52 Å and Gd–Cd 3.71 Å.", "Formation energy: −2.248 eV per atom, from ferromagnetic hcp Gd (space group P6_3/mmc), hcp Cd (space group P6_3/mmc), α-rhombohedral B (space group R-3m) and O₂ molecules.", "Magnetism: antiferromagnetic, with no net moment. Spins are opposed in all of the Gd–Gd pairs at 3.52 Å. The spins form alternating (001) layers, 3.5 Å apart. The moments within atomic spheres, whose radii are about 0.4 of each atom's shortest bond and so grow with it, are Gd ±6.84 μB.", "This is the lowest state found from seven collinear starts. On the structure relaxed from parallel spins, rougher runs with fewer k-points give the states these energies in meV per Gd, by the share of Gd–Gd pairs that are opposed: this order (all at 3.52 Å, none at 7.91 Å and none at 8.77 Å), −2.3; all at 3.52 Å, none at 7.91 Å and all at 8.77 Å, −2.3; all at 3.52 Å, all at 7.91 Å and half at 8.77 Å, −2.3; half at 3.52 Å, all at 7.91 Å and half at 8.77 Å, −1.1; parallel, 0. With the full k-points, and relaxed only where that promised a gain, this state lies 2.3 meV per Gd below parallel spins. This order promised next to none, so its structure is the one to which the parallel start relaxed. The list leaves out further states, from 0.0 up.", "Band gap (r²SCAN+D3): 2.66 eV, indirect. The least direct gap is 2.77 eV. That is in the zone of the magnetic cell, which is twice as large as the crystal's primitive cell and folds its bands."]}, "run_times": {"this_calculation": ["r²SCAN+D3 single point, 4 runs (18 atoms, spin-polarised): from 14 s (32 k-points, light settings) to 39 s (48 k-points, light settings) on 4 vCPUs (AMD EPYC), summing to 92 s.", "r²SCAN+D3 single point, 8 runs (spin-polarised): from 11 s (36 atoms, 16 k-points, light settings) to 38 s (36 atoms, 96 k-points) on 16 vCPUs, summing to 2.6 min.", "r²SCAN+D3 relaxation (18 atoms, 48 k-points, spin-polarised, 6 steps): 24 s on 16 vCPUs (AMD EPYC).", "r²SCAN+D3 single point with band energies, 3 runs (36 atoms, 96 k-points, spin-polarised): from 57 s (bands at 21 k-points) to 82 s (bands at 80 k-points) on 16 vCPUs, summing to 3.4 min.", "s-dftd3, D3 dispersion energies at several volumes (18 atoms): 1 s on 4 vCPUs (AMD EPYC).", "Together these used 1.8 vCPU-hours."]}}